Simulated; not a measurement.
{"film": "amorphous In–Ga–Zn oxide (In:Ga:Zn = 1:1:4)", "defect": "one added H", "method": "Plane-wave PAW DFT in VASP 6.6.1, with the potentials In_d, Ga_d_GW, Zn, O and H, at 450 eV, in a periodic amorphous cell of about 72 metal atoms, made self-consistent at the one k-point (¼, ¼, ¼). Each run begins with a rough one in PBEsol, which in a charged cell gives a BRMIX warning, as it starts from neutral atoms. Every run is a single point at a structure that r²SCAN relaxed in our DFT code, in a cell that a learned potential had quenched. A defect's structure is a minimum from a search about one site. It needn't be the lowest there, nor its charge the stable one. The cell has one defect for about 100 O, and a uniform background cancels any charge. Its O are matched to the perfect film's by the least movement, which also names any vacant site, and a distance from the defect is from the nearest of that site and its H. r²SCAN and LAK are meta-GGAs, and HSE06 is a screened hybrid. A shift is a core electron's binding energy, as XPS sees it, less its element's mean in the perfect cell. An initial-state shift has no hole, and is that of the depth of r²SCAN's 1s level, for the metals too. A shift with the hole comes from the cost in total energy of taking an electron from one atom's O 1s, In 3d, Ga 2p or Zn 2p shell and out of the cell, while the valence electrons relax, without spin, and the atoms and the other core electrons are held. That cost less the 1s level's depth is set against its mean over eight O, or two atoms of that metal, drawn at random from the perfect cell, and the difference is added to the initial-state shift. A defect's cell is aligned with the perfect one on the levels of the half of the atoms that lie furthest from the defect. The atoms described are any hydroxyl's O, the nearest metal to any H on metal and, where electrons are trapped, the nearby metal or pair of metals whose spheres gain most s electrons in r²SCAN. Beside an H, those must also match the metals that hold the electrons in our DFT code. If that leaves no O or no metal, the most changed one is added, which is that within 4 Å whose 1s level the defect moves most, up or down. In, Ga and Zn count as bonded to O within 2.65, 2.35 and 2.5 Å, and to H within 2.45, 2.2 and 2.25, and H to O within 1.3.", "film's_making": "The film is modelled by 6 cubic, periodic and stoichiometric cells of 156 atoms, with no surface and no hydrogen of their own. A learned potential cooled each from a melt, at 10 K/ps from 1,900 to 700 K, at no pressure. 2 more of this film's cells were dropped for beginning to crystallise. r²SCAN relaxed the cells to zero pressure, though a cube keeps a shear stress of about 1 GPa, and aged them: it put a vacancy (neutral, and +2) or a proton at each O, or a hydride beside each metal atom, relaxed, undid that and relaxed again, and kept any form that was over 0.04 eV lower with no O–O or metal–metal bond. A wider search can still find lower ones. A sputtered or ALD film isn't made so, and its structure may differ.", "known_errors": "An initial-state shift can have the wrong sign beside a defect: in our first 450 or so defects, r²SCAN's hole added 0.4 to 1.0 eV at a hydroxyl, and took 0.3 to 1.0 eV from a metal with trapped electrons, 0.2 ± 0.1 from a hydride's metal and 0.1 ± 0.2 from an O beside a vacancy. Beside a charged defect that was alone, with no free carriers, the shifts would be roughly 0.2 eV higher for each positive charge and lower for each negative one, which can be 100% of them, and that isn't added. The few drawn atoms leave the zero of the shifts with a hole unsure by about 0.04 eV, or 8% of a shift of 0.5 eV. In five defects' cells, a cutoff of 600 eV or four k-points moved r²SCAN's shifts by at most 0.01 eV, or 2% of their mean size. Between gases, such shifts were within about 5% of those of PySCF with all electrons, though each metal had only two or three gases. No larger cell was tried, and no second code has repeated a film.", "lab_check": "Against hydroxyls' measured O 1s shifts in eight crystalline hydroxides and oxyhydroxides, r²SCAN's were 14% (0.16 eV) off on average, mostly too small, which passes our bar of 25%. LAK's and HSE06's were 12% off. In amorphous InGaZnO₄, ZnGa₂O₄ and ZnAl₂O₄, seven separations of O 1s from a metal's line, less the same in that metal's own oxide, were 92% (0.23 eV) off in r²SCAN, which misses that bar, though the sources themselves scatter by 0.1 to 0.3 eV. The shifts of metal–metal bonds in GaSe and InSe had the right sign and were 33% too small, but are too few for a test. No shift at a vacancy or a hydride was checked.", "series": "XPS shifts: added H atoms in amorphous In–Ga–Zn oxide (In:Ga:Zn = 1:1:4)", "cell": {"name": "cell 2, site 146", "atoms_with_no_defect": "In12 Ga12 Zn48 O84", "side_Å": 12.43, "film's_density_g/cm³": 5.7}, "charge": "−1", "hydrogen_is": "a hydroxyl", "atoms_within_4_Å_of_the_defect_or_described_below,_by_their_numbers_in_this_cell,_xyz_in_Å": "H 156: 0.00 0.00 0.00; O 135: -1.00 0.01 -0.01; O 146: 1.59 0.17 0.19; Ga 20: 1.33 0.62 2.00; In 11: -0.96 0.38 -2.30; In 9: -0.90 -1.32 2.02; O 130: 0.08 2.10 -1.58; In 10: -1.60 1.89 1.12; Zn 33: 1.98 1.62 -1.15; O 109: -0.04 -2.86 0.76; O 136: 0.46 2.35 1.80; O 99: -0.52 -1.65 -2.66; Zn 49: 0.41 -2.83 -1.41; O 127: -1.94 0.43 2.66; In 5: 3.09 -1.22 -0.13; O 144: -3.41 1.46 0.05; Zn 57: -3.70 -0.33 -0.40; O 122: 3.11 0.24 -2.07; O 139: -3.03 -0.41 -2.17; O 115: 2.35 -2.72 -1.41; O 123: 2.76 -2.16 1.89", "about_this_form": ["In r²SCAN this form's highest filled level lies over the conduction edge or within 0.3 eV of it, so in a larger cell the band may take its electrons.", "Its H is bonded as at charge +1, and metals nearby trap the two further electrons. Except in Ga-rich films with no In, such forms nearly always lie over their site's form at +1 in HSE06, even with the Fermi level at the conduction edge.", "The film doesn't go back once this defect is undone, so its changes include a lasting rearrangement."], "atoms": [{"line": "O 1s of atom 135", "is": "a hydroxyl's O", "neighbours_(and_how_many_O_each_metal_has)": "In at 2.27 Å (6 O), In at 2.32 Å (6 O), In at 2.44 Å (5 O); H at 1.004 Å", "from_the_defect_Å": 1.0, "in_the_perfect_film": "Zn at 1.95 Å (4 O), In at 2.04 Å (5 O), In at 2.10 Å (6 O)", "moved_from_there_Å": 1.05, "initial-state_shift_in_r²SCAN_eV": 0.3, "of_which_the_change_from_the_perfect_film_eV": 0.77, "shift_with_the_hole_eV": {"r²SCAN": 0.5, "LAK": 0.61, "HSE06": 0.46}}, {"line": "Ga 2p of atom 20", "is": "a metal with a share of the trapped electrons", "neighbours": "O at 1.89, 1.91 and 1.94 Å; nearest metal Zn at 2.93 Å", "from_the_defect_Å": 2.48, "in_the_perfect_film": "O at 1.85, 1.86, 1.87 and 1.90 Å; nearest metal Zn at 3.07 Å", "moved_from_there_Å": 0.43, "s_electrons_gained_in_r²SCAN": 0.15, "initial-state_shift_in_r²SCAN_eV": -0.22, "of_which_the_change_from_the_perfect_film_eV": -0.16, "shift_with_the_hole_eV": {"r²SCAN": -1.2, "LAK": -1.29, "HSE06": -1.37}}], "other_atoms_within_4_Å": {"columns": "the atom (and its neighbours), its distance from the defect in Å, its initial-state shift in r²SCAN, and the change in that from the perfect film, in eV", "rows": ["O 146 (InGaZn) 1.61 -0.32 0.12", "In 11 (6 O, was 5 O) 2.52 0.12 -0.24", "In 9 (5 O) 2.58 0.04 -0.04", "O 130 (InGaZn2, was In2Zn2) 2.63 -0.24 -0.36", "In 10 (6 O) 2.72 0.07 0.19", "Zn 33 (5 O) 2.80 -0.27 -0.16", "O 109 (InZn3) 2.96 0.22 -0.02", "O 136 (InGa2) 2.99 0.28 0.02", "O 99 (In2Zn2) 3.17 -0.05 -0.14", "Zn 49 (4 O) 3.19 0.10 -0.07", "O 127 (In2Zn2, was InGaZn2) 3.32 -0.16 -0.24", "In 5 (6 O) 3.32 0.07 0.05", "O 144 (InZn2, was InZn3) 3.71 -0.04 0.45", "Zn 57 (3 O, was 4 O) 3.74 0.73 0.82", "O 122 (InGaZn2) 3.74 -0.17 -0.15", "O 139 (In3Zn) 3.75 0.13 0.12", "O 115 (InZn3) 3.86 -0.03 -0.03", "O 123 (InGaZn2) 3.99 0.30 0.32"]}, "initial-state_shifts_in_r²SCAN_of_the_cell's_83_O_other_than_a_hydroxyl's": {"mean_change_from_the_perfect_film_of_the_11_within_4_Å_eV": 0.01, "greatest_eV": {"here": 1.25, "at_the_same_sites_in_the_perfect_film": 1.3}, "number_over_+0.8_eV": {"here": 3, "at_the_same_sites_in_the_perfect_film": 3}}, "rough_addition_to_the_shifts_beside_the_defect_if_it_were_alone,_with_no_background_or_free_carriers,_as_a_point_charge_in_the_film's_calculated_static_permittivity_eV": -0.22, "mean_seconds_for_one_hole_on_16_vCPUs,_with_the_last_two_starting_from_r²SCAN's_orbitals": {"the start in PBEsol": 178, "r²SCAN": 261, "LAK": 268, "HSE06": 2185}, "run_times": ["r²SCAN ground state, with core levels and field gradients, in VASP, 2 runs (156 to 157 atoms): 461 to 633 s each on 16 vCPUs (AMD EPYC).", "single points with a core hole in r²SCAN, then LAK, then HSE06, in VASP, 2 runs (157 atoms): 2,607 to 3,182 s each on 16 vCPUs (AMD EPYC).", "LAK ground state, with core levels and field gradients, in VASP (157 atoms): 734 s on 16 vCPUs (Intel Xeon).", "HSE06 ground state, with core levels and field gradients, in VASP (157 atoms): 5,412 s on 16 vCPUs (AMD EPYC)."]}